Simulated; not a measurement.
{"formula": "CoCr2Se3S", "space_group": "Cm", "property": "band gap and magnetic moments under pressure", "method": {"name": "r²SCAN, from cells of slightly less and more volume with the shape and atoms relaxed, at 0 K", "program": "dft", "known_error": "In our tests of r²SCAN on nine mostly stiff crystals without moments, the gap's dE/d ln V was on average 1.0 eV from the measured one and its dE/dP 7 meV per GPa, though a soft crystal's error per GPa can be many times that, and those tests say nothing of a magnet's slopes."}, "notes": ["The remaining notes are on the crystal's structure and ground state.", "r²SCAN's large moments can open a gap in a chalcogenide or pnictide of Fe, Co or Ni that is really a metal, as FeSe is, though a real gap may also be over twice as wide.", "r²SCAN can choose the wrong magnetic order, or give one to a crystal that really has none."], "structure": {"cell": {"a": 13.128, "b": 3.608, "c": 6.187, "beta": 118.71}, "sites": [["Co", "2a", 0, 0, 0], ["Cr", "2a", 0.2511, 0, 0.2605], ["Cr", "2a", 0.7366, 0, 0.6968], ["Se", "2a", 0.361, 0, 0.0139], ["Se", "2a", 0.6276, 0, 0.9507], ["Se", "2a", 0.8776, 0, 0.5347], ["S", "2a", 0.1249, 0, 0.4349]], "relaxed_in": "r²SCAN", "starting_structure": "a calculated one from the Materials Project"}, "values": {"gap_slope_with_pressure_meV_per_GPa": -40.3, "gap_slope_with_log_volume_eV": 2.69, "least_direct_gap_slope_with_log_volume_eV": 1.44, "log_moment_slope_with_log_volume": 0.43, "hydrostatic_bulk_modulus_GPa": 66.6}, "ground_state": {"method": "r²SCAN", "program": "dft", "energy_above_hull_meV_per_atom": 43, "band_gap_eV": 0.41, "magnetic_order": "antiferromagnetic"}, "notes_on_the_results": {"notes": ["With 2% less and more volume (steps of 0.02 in ln V), and the shape and atoms relaxed, in the same magnetic order, the pressure changes by +1.39 and −1.28 GPa, which is a bulk modulus of 66.6 GPa. Each 1% of volume changes a by 0.47%, b by 0.28% and c by 0.32%, and the angles too.", "The r²SCAN gap changes by −56 meV when squeezed and by +52 meV when stretched, so dE/d ln V is 2.69 eV and dE/dP is −40.3 meV per GPa.", "The least direct gap changes by −30 meV when squeezed and by +28 meV when stretched, so its dE/d ln V is 1.44 eV and its dE/dP is −21.6 meV per GPa.", "The integral of the spin density's size, which is 1.32 μB per atom, changes by −0.88% when squeezed and by +0.83% when stretched, so d ln m/d ln V is 0.43."]}, "run_times": {"this_property": ["r²SCAN relaxation in a fixed cell, 7 runs (14 atoms, 160 k-points, spin-polarised): from 34 s (3 steps) to 72 s (5 steps) on 16 vCPUs (AMD EPYC), summing to 5.4 min.", "r²SCAN single point with band energies, 3 runs (14 atoms, 160 k-points, bands at 40 k-points, spin-polarised): 27 s each on 16 vCPUs (AMD EPYC), summing to 81 s.", "Together these used 1.8 vCPU-hours."]}}